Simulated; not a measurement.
{"formula": "AgTeO4", "space_group": "P2_1/c", "property": "dielectric response", "method": {"name": "PBEsol+U (U = 5 eV on Ag) perturbation theory, at 0 K, in its magnetic order", "program": "dft", "known_error": "In our tests of PBEsol on magnetic insulators, nearly all with a U, the electronic permittivity was typically 17% above the measured one (17 crystals, whose mean errors ran from 5 to 40%), and the static one typically 15% off, mostly too high, and at worst by about 43% (19, many measured at room temperature), but no tested crystal had a moment on a 4d or 5d metal."}, "notes": ["The indices and the reflectance, at normal incidence, hold well below the gap and above the vibrations, and the polarisability is by Clausius and Mossotti's relation. A single permittivity is a mean over directions, and the single index and the reflectance follow from the mean electronic permittivity. The principal indices are listed lowest first, and the birefringence is their spread.", "Tensors have x along a and y in the plane of a and b, and a Born tensor is that of the atom at its site's listed position, with a row for each direction of the field. An element's sites are numbered in the structure's order.", "The listed frequencies are harmonic, at Γ and transverse, with each degenerate set given once. Stability away from Γ wasn't calculated.", "The values leave out spin–orbit coupling.", "The remaining notes are on the crystal's structure and ground state.", "r²SCAN can choose the wrong magnetic order, or give one to a crystal that really has none."], "caution": "Some of these results are doubtful; see the notes after them.", "values": {"static_permittivity": 20.1, "electronic_permittivity": 11.1, "ionic_permittivity": 8.99, "refractive_index": 3.33, "principal_refractive_indices": [2.765, 3.536, 3.623], "birefringence": 0.858, "reflectance_below_the_gap": 0.29, "electronic_polarisability_Å3_per_formula_unit": 13.2, "static_permittivity_tensor": [[15.6, 0, 1.1], [0, 22.2, 0], [1.1, 0, 22.4]], "electronic_permittivity_tensor": [[7.64, 0, 0], [0, 12.5, 0], [0, 0, 13.1]], "born_charges_e": [{"site": "Ag", "mean": 2.32, "tensor": [[2.09, 0.73, 0.48], [1.13, 2.47, 0.69], [0.1, -0.02, 2.4]]}, {"site": "Te", "mean": 6.11, "tensor": [[6.02, -0.96, 0.08], [1.01, 5.67, -2.01], [1.09, -0.46, 6.63]]}, {"site": "O1", "mean": -1.88, "tensor": [[-2.15, 0.62, -0.67], [0.56, -1.59, -0.12], [-0.67, -0.05, -1.89]]}, {"site": "O2", "mean": -2.34, "tensor": [[-1.91, 0.36, 0.39], [0.35, -2.48, -1.22], [0.07, -1.05, -2.63]]}], "infrared_active_frequencies_cm-1": [92, 99, 130, 134, 139, 181, 190, 219, 223, 260, 273, 284, 284, 411, 434, 464, 509, 594, 607, 635, 655], "permittivity_that_each_adds": [0.04, 0.28, 0.06, 0.01, 0.02, 1.12, 0.03, 1.07, 1.8, 0.16, 0.46, 0.38, 0.36, 0.05, 0.85, 0.82, 0.17, 0.43, 0.39, 0.36, 0.11], "other_optical_frequencies_cm-1": [159, 227, 239, 274, 381, 420, 421, 476, 544, 589, 633, 713], "highest_polar_longitudinal_frequency_cm-1": 676}, "structure": {"cell": {"a": 5.679, "b": 4.829, "c": 5.393, "beta": 105.21}, "sites": [["Ag", "2a", 0, 0, 0], ["Te", "2d", 0.5, 0, 0.5], ["O", "4e", 0.1785, 0.1429, 0.3744], ["O", "4e", 0.3863, 0.6896, 0.2687]], "relaxed_in": "r²SCAN", "starting_structure": "a guess, made by putting other elements into another crystal's structure, and relaxing or resizing it with learned potentials"}, "ground_state": {"method": "r²SCAN", "program": "dft", "energy_above_hull_meV_per_atom": 0, "magnetic_order": "antiferromagnetic"}, "notes_on_the_results": {"notes": ["In r²SCAN the gap is under 0.3 eV, so the crystal was relaxed again in PBEsol+U, with a U of 5 eV on Ag. These results are for that crystal, and the structure that is given is the one from which it began. The new cell is 0.8% larger, and its gap on the k-mesh is 0.41 eV.", "The k-mesh may be coarse for the vibrations. It wasn't refined further, since a small error in their forces would change the static permittivity by under 4%.", "The least direct gap is only 0.38 eV in PBEsol+U, whose gaps are usually too narrow, so the electronic permittivity and the figures that grow with it may be too large. In our tests r²SCAN's ε∞ was 7% above measurement in GaAs, but 29% in Cu₂O, whose band edge has d states.", "Of the 8.99 that the ions add to the mean permittivity, 1.80 comes from the vibration at 223 cm⁻¹ (kinetic energy 81% O and 15% Te), 1.12 from that at 181 cm⁻¹ (42% Ag, 36% O and 22% Te) and 1.07 from that at 219 cm⁻¹ (66% O, 19% Te and 15% Ag). The lowest vibration that adds 0.1 or more is at 99 cm⁻¹ (66% Ag and 25% Te), and adds 0.28. The polar vibrations' mean frequency, weighted by what each adds and taken over inverse squares, is 238 cm⁻¹.", "The lowest optical vibration's kinetic energy is 85% Ag and 12% Te, and the highest one's 100% O.", "With so narrow a gap the electronic permittivity can be far off.", "The structure's symmetry forbids piezoelectricity.", "A separate calculation in HSE06, on the structure that is given, gave a mean electronic permittivity of 6.10. HSE06 was usually the nearer to measurement in our tests on magnets, so this record's electronic permittivity and indices may be too high by more than its known error says. But with so narrow a gap HSE06's can be far off too.", "The remaining notes are on the crystal's structure and ground state.", "Learned potentials relaxed some other structures of this formula and put them higher, and DFT didn't calculate them, so one may still be lower.", "Without a U, the gap in r²SCAN of a compound with moments on an open d shell can be several times too narrow."]}, "run_times": {"this_property": ["PBEsol+U single point, 4 runs (24 atoms, spin-polarised): from 12 s (24 k-points, light settings) to 17 s (32 k-points) on 4 vCPUs (AMD EPYC), summing to 56 s.", "PBEsol+U single point, 2 runs (24 atoms, spin-polarised): 13 s (140 k-points) and 19 s (192 k-points) on 16 vCPUs (AMD EPYC).", "PBEsol+U search for the lowest filling of the orbitals, 2 runs (24 atoms, 12 k-points, spin-polarised, light settings): 8 to 16 s each on 4 vCPUs (AMD EPYC).", "PBEsol+U relaxation (24 atoms, 72 k-points, spin-polarised, 5 steps): 20 s on 16 vCPUs (AMD EPYC).", "PBEsol+U single point with band energies, 2 runs (24 atoms, 140 k-points, spin-polarised): 16 s (bands at 23 k-points) and 39 s (bands at 122 k-points) on 16 vCPUs (AMD EPYC).", "PBEsol+U DFPT Γ-point phonons, permittivity and Born charges with their ground state (24 atoms, 140 k-points, further k-points of its own for the field's response, spin-polarised): 5.5 min on 16 vCPUs (AMD EPYC).", "Together these used 2.0 vCPU-hours."]}}